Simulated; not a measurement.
{"formula": "ScFeP", "space_group": "P-62m", "property": "optical response and colour of a metal", "method": {"name": "r²SCAN", "program": "dft", "known_error": "In our tests on 21 metals, its reflectance near 633 nm missed the measured one by 4 percentage points in the median, but by 19 to 28 in copper, TiN and AuAl₂, and in an earlier test by 38 in VN."}, "notes": ["The spectrum is that of independent particles, without local fields or spin–orbit coupling. The free electrons' damping isn't calculated, but taken as 0.1 eV. The transitions between bands are smeared by 0.1 eV, and their lifetimes, which would smooth peaks and dips, are left out.", "A reflectance is a flat surface's at normal incidence, and the colour is that of its mirror reflection in daylight. They and ε are means over polarisations. The film is free-standing and has that mean ε, and the sunlight is AM1.5G. The sphere is far smaller than the wavelength, and a value for a range is a mean over photon energy.", "These are the figures of the magnetic order that is given, and can change much with that order. The plasma energy and colour can be far off if the moments are false. Its magnetic order, with its orbitals, has less symmetry than the structure, and so adds to any difference between polarisations. Domains, or warmth, would average that part out.", "The lowest plasmon is taken as the first energy at which ε₁ rises through zero with an ε₂ under 2, or under 5 if that zero is sharp. The strongest peak of energy loss can lie far higher. Over 8 eV ε₁ often grazes zero, so the plasmon can be many eV wide, and another zero could have counted. Its energy hasn't been tested against measurement.", "The remaining notes are on the crystal's structure and ground state.", "r²SCAN puts the magnetic metals Cr, Fe and Co too low in energy beside many of their compounds, so one that has been made can seem unstable, most of all where that element is among its competing phases.", "A non-collinear magnetic order, of which none was calculated, may be lower.", "r²SCAN can give a metal moments that are too large, or that the real one lacks, and can choose the wrong order."], "caution": "The crystal's structure or ground state is in some doubt; see the notes after the results.", "values": {"unscreened_plasma_energy_of_free_electrons_eV": 2.25, "polarisation_of_plasmon_and_onset": "along c", "lowest_plasmon_eV": 18.94, "interband_onset_eV": null, "reflectance_percent": {"450 nm": 46, "550 nm": 46, "633 nm": 48, "650 nm": 48}, "permittivity_at_633_nm": {"ε1": 7.3, "ε2": 18}, "interband_ε2": {"0.5 eV": 27, "0.75 eV": 32, "1 eV": 24, "1.25 eV": 18, "1.5 eV": 17, "2 eV": 18, "3 eV": 13, "5 eV": 8.6}, "colour_CIELAB": {"L*": 74, "a*": 1, "b*": 1, "C*": 1}, "sunlight_absorbed_by_an_opaque_piece_percent": 52, "daylight_through_a_10_nm_film_percent": 26, "width_of_hyperbolic_range_eV": null, "absorption_of_a_small_sphere_in_water_um2_per_um3": {"400 to 700 nm": 13, "700 to 1350 nm": 5.2}, "mean_interband_ε2_from_800_to_2500_nm": 23}, "structure": {"cell": {"a": 6.441, "c": 3.543}, "sites": [["Sc", "3f", 0.4079, 0, 0], ["Fe", "3g", 0.7563, 0, 0.5], ["P", "1a", 0, 0, 0], ["P", "2d", "1/3", "2/3", 0.5]], "relaxed_in": "r²SCAN", "starting_structure": "a calculated one from the Alexandria database"}, "ground_state": {"method": "r²SCAN", "program": "dft", "energy_above_hull_meV_per_atom": 106, "magnetic_order": "ferrimagnetic"}, "notes_on_the_results": {"notes": ["The free electrons' plasma energy is 2.25 eV (1.5 across c and 3.3 along c). The plasmon is given for light polarised along c, where the crystal conducts best. That polarisation's ε₁ first rises through zero at 0.60 eV, but with an ε₂ of 28 that is too damped to count as a plasmon. The lowest zero that is sharp, or has little loss, is the plasmon at 18.94 eV.", "For light polarised along c, the ε₂ of the transitions between bands is already over 1 at 0.3 eV, the lowest energy that is looked at, so no onset is given. A clear window, in which it stays under 1 just above the plasmon, is looked for only where the plasmon lies under 5 eV.", "At 633 nm, depending on the polarisation, the reflectance runs from 46 to 49%, a contrast of 3 points.", "The absorption of a small sphere of it in water has no strong, clear peak between 0.5 and 5 eV, but rises to 45 μm² per μm³ by 5 eV. The sphere's plasmon needs ε₁ near −3.5 and a small ε₂.", "From 7.46 eV to 7.96 eV, ε₁ is negative for one polarisation and positive for another, and that is the widest of several such stretches. But to count as hyperbolic it has to be larger in size than ε₂ in both, and no such range is 0.05 eV wide. Within that stretch it comes nearest at 7.78 eV, where ε is 0.01 + 6.8i across c and −0.05 + 6.1i along c.", "The order of its spins splits polarisations that the structure makes alike, so its contrast between polarisations and any hyperbolic range may owe something to that order, and aren't given as values.", "The remaining notes are on the crystal's structure and ground state.", "Another structure of this formula, one built by analogy with a form of ScNiP, in space group Pnma, lies 44 meV per atom below the crystal.", "In its magnetic order, a distortion shifts atoms by up to 0.01 Å, which is averaged out in the structure that is given."]}, "run_times": {"this_property": ["r²SCAN single point with independent-particle optics (9 atoms, 896 k-points, 119 bands, k·p interpolation between the k-points, spin-polarised): 82 s on 16 vCPUs (AMD EPYC)."]}}